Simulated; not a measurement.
{"step": "Al(CH3)3* + RhCl(CO)2* → Al(CH3)3Cl* + Rh(CO)2*", "face": "Rh(100)", "about": "Part of a network of reactions for the thermal atomic layer deposition of Rh on itself. The slab was cut from the crystal at rev-vdW-DF2's lattice (a = 3.811 Å), and is 7.6 Å thick, with its lowest 60% of atoms held. In rev-vdW-DF2 its surface energy is 14% above that of the lowest face that was tried, (111). In rev-vdW-DF2's tests of this slab with Cl, CO and an adatom, a finer k-mesh than the energies' moved an energy of adsorption by up to 0.01 eV (0.6%), a wider cell (where the site was the same) by 0.007 eV (0.4%), and more held layers by 0.02 eV (1.1%), where the percentages are of those energies' mean size.", "method": "Plane-wave PAW DFT in our DFT code. rev-vdW-DF2 made the structures and vibrations, from starts that learned potentials proposed, and r²SCAN+rVV10, optB88-vdW and RPBE are single points on those structures. optB88-vdW is close kin to rev-vdW-DF2, so their agreement shows little, and RPBE has no dispersion, so it binds large fragments too weakly. A star marks what is adsorbed. Each fragment is alone in its cell on a clean face, where a film that grows is crowded and rough. Energies are electronic, with no zero-point energy unless they say so. The slab is Rh125, with its lowest 75 atoms held, in a cell of 1.82 nm² by 25 Å, with a dipole correction. Its k-mesh is 2×2 shifted for structures and 3×3 shifted for energies, which are extrapolated from a Gaussian smearing of 0.2 eV. Each energy had a search for lower electronic states. rev-vdW-DF2's also tested for a magnet, and the other methods have spin only where it found one. Wavenumbers are with the slab held still, so by the reduced mass the stretch of a bond to one of its atoms is too low, by up to about half where that atom is much the lighter. Reactants and products are each at their lowest found, and apart, from runs that aren't among those timed here. For a metal complex that any cycle doses, a whole silane, H2, O2, O3 and N2O, that is only among the forms in which it lands from the gas. Atoms count as bonded within 1.22 times the sum of their covalent radii plus 0.1 Å, and hollows of different stacking aren't told apart.", "search": "The learned potential PET-MAD began 36 scans and 80 guesses with the bonds half made, and refined the lowest, which it also tried at 24 other places. Another learned potential climbed from 32 copies of the lowest tops. DFT tried 3 of the lowest paths, and a lower one may exist. Moves between sites and conformers are taken to be faster than the step. One calculator jumped between all these structures, which is the likely cause of any warning on its trajectory's energy.", "known_errors": ["Against 15 barriers of small molecules on Ru, Rh, Ir and NiAl, derived from measurements (three are those of functionals that match molecular beams, one of them RPBE), the mean absolute error was 0.41 eV (46% of the mean size) in rev-vdW-DF2, 0.50 (55%) in r²SCAN+rVV10, 0.35 (39%) in optB88-vdW and 0.16 (18%) in RPBE. On average rev-vdW-DF2 put the 7 from the gas 0.56 eV (77%) too low, the 5 splittings on the surface 0.29 eV (31%) too low and the 3 recombinations 0.28 eV (22%) too high. In rev-vdW-DF2, 29 differences between them of over 0.2 eV (0.87 on average) were 58% off, and 86% had the right sign. So rev-vdW-DF2 missed our pass mark (0.2 eV and 25%, with differences under 50% off and 85% right in sign). RPBE met it. Trends between faces are barely tested. No measured case had a halogen, a precursor or a large ligand, or was on Mo or a silicide.", "In all 26 whole reactions that were checked against tabulated enthalpies (of metal halides, carbonyls and RuO₄), all four methods put the way from the gaseous precursor to the film too far uphill, by a mean 1.6 to 1.9 eV a molecule (47% to 57% of the mean size). Their spread doesn't show this error, and how it's shared among the steps is unknown.", "A random 162 steps were searched again on PET-MAD alone, about three times as hard and from another seed. In rev-vdW-DF2 its top was over 0.1 eV lower (about 14% of a typical barrier) in 24, and that much higher in 11. Only 10 of the lower ones were converged saddles that lead to the products, and those were at most 0.5 eV lower.", "As a test of the program alone, VASP made r²SCAN+rVV10 single points on the same structures for 1099 steps of smaller fragments without spin. Its barriers differed from our DFT code's by a mean 0.004 eV (0.6% of their mean size), and by at most 0.03."], "outcome": "The top is a saddle that was converged on DFT's forces, with a negative curvature along its mode. DFT relaxations from its two sides gave the structures before and after it. Those could stop at 0.05 eV/Å, so either may be a shelf and no true minimum. It's the highest point of a path of several stages, not all of which DFT followed. This stage only stretches the bond past its limit, and the step then ends over a later saddle, 0.03 eV lower in rev-vdW-DF2.", "top_above_the_reactants_eV": {"rev-vdW-DF2": -0.06, "r²SCAN+rVV10": -0.08, "optB88-vdW": -0.07, "RPBE": 0.09, "range": "0.17 eV, of values near zero (0.02 eV without RPBE)"}, "reaction_energy_eV": {"rev-vdW-DF2": 0.95, "r²SCAN+rVV10": 1.23, "optB88-vdW": 0.72, "RPBE": 0.27, "range": "0.96 eV, 121% of their mean size (0.51 eV without RPBE)", "signs": "agree"}, "rates": {"about": "By transition-state theory, at kT/h over the highest in free energy of the top and the two sides, with no tunnelling, diffusion or count of equivalent paths. Where two fragments meet, a constant is per site, and is to be multiplied by both coverages. The adsorbate's atoms vibrate harmonically on a rigid slab, with imaginary modes and those under 50 cm⁻¹ raised to that, which understates the entropy of what is loosely bound.", "°C": [200, 300, 400], "forward": {"rev-vdW-DF2_zero_point_change_to_the_top_eV": 0.01, "rev-vdW-DF2_prefactor_over_the_top_at_300_°C_per_s": "7.0e+11", "log10_rate_constant_per_s": {"rev-vdW-DF2": [4.8, 6.7, 8.1], "r²SCAN+rVV10": [1.9, 4.3, 6.0], "optB88-vdW": [7.3, 8.8, 9.8], "RPBE": [10.8, 11.0, 11.1], "range": [8.9, 6.7, 5.1], "range_without_RPBE": [5.4, 4.5, 3.8]}}, "backward": {"rev-vdW-DF2_zero_point_change_to_the_top_eV": 0.01, "rev-vdW-DF2_prefactor_over_the_top_at_300_°C_per_s": "6.9e+09", "log10_rate_constant_per_s": {"rev-vdW-DF2": [13.0, 13.1, 13.1], "r²SCAN+rVV10": [13.0, 13.1, 13.1], "optB88-vdW": [13.0, 13.1, 13.1], "RPBE": [11.7, 11.3, 11.1], "range": [1.3, 1.8, 2.0], "range_without_RPBE": [0.0, 0.0, 0.0]}}}, "in_rev-vdW-DF2": {"apart": {"Al(CH3)3*": "Al to 4 Rh; C to 1 Rh (×3)", "RhCl(CO)2*": "Rh to 4 Rh; C to 1 Rh (×2); Cl to 1 Rh", "Al(CH3)3Cl*": "C to 1 Rh; Cl to 1 Rh", "Rh(CO)2*": "Rh to 4 Rh; C to 1 Rh (×2)"}, "along_the_path": {"before": {"eV_against_the_top_on_the_structures_mesh": -0.03, "parting_Rh14–Cl19_Å": 2.45, "forming_Al1–Cl19_Å": 4.05, "bonded": "Al to 4 Rh; C to 1 Rh (×5); Rh to 4 Rh; Cl to 1 Rh"}, "top": {"eV_against_the_top_on_the_structures_mesh": 0.0, "parting_Rh14–Cl19_Å": 2.59, "forming_Al1–Cl19_Å": 3.67, "bonded": "Al to 4 Rh; C to 1 Rh (×5); Rh to 4 Rh; Cl to 1 Rh"}, "after": {"eV_against_the_top_on_the_structures_mesh": -0.07, "parting_Rh14–Cl19_Å": 3.06, "forming_Al1–Cl19_Å": 3.26, "bonded": "Al to 4 Rh; C to 1 Rh (×5); Rh to 4 Rh; Cl to 2 Rh"}}, "at_the_top": {"bonds_to_the_slab_Å": {"Al1–Rh(s)": [2.38, 2.41, 2.42, 2.54], "C2–Rh(s)": [2.21], "C6–Rh(s)": [2.2], "C10–Rh(s)": [2.16], "Rh14–Rh(s)": [2.6, 2.64, 2.66, 2.66], "C15–Rh(s)": [2.0], "C17–Rh(s)": [1.97], "Cl19–Rh(s)": [2.39]}, "own_bonds_Å": {"Al1–C2": 2.2, "Al1–C6": 2.21, "Al1–C10": 2.32, "Rh14–C15": 2.01, "C15–O16": 1.18, "Rh14–C17": 2.04, "C17–O18": 1.18, "Rh14–Cl19": 2.59}, "bader_charge_e": 0.3, "bader_charges_e": {"Al1": 2.17, "C2": -0.46, "C6": -0.45, "C10": -0.35, "Rh14": 0.29, "C15": 0.8, "O16": -1.09, "C17": 0.81, "O18": -1.08, "Cl19": -0.45}, "work_function_eV": {"clean": 5.37, "with_it": 5.06}, "d_band_centre_of_the_bonded_atoms_when_clean_eV": -1.69, "largest_move_of_a_slab_atom_Å": 0.2, "wavenumbers_cm-1": "49i 40 46 86 93 98 114 121 143 153 160 175 186 195 204 221 229 235 277 280 294 304 310 365 377 390 407 411 420 446 447 590 607 652 668 680 688 1189 1191 1217 1330 1341 1360 1390 1395 1423 1797 1818 2728 2741 2800 2948 2964 2976 3015 3038 3050", "structure_Å": "Al1 0.00 0.00 1.52; C2 1.09 -1.71 2.38; H3 2.10 -1.51 2.75; H4 0.39 -1.27 3.14; H5 0.83 -2.77 2.44; C6 -1.53 1.36 2.36; H7 -2.62 1.33 2.47; H8 -1.12 2.32 2.68; H9 -1.22 0.61 3.14; C10 1.64 1.46 2.26; H11 2.68 1.17 2.44; H12 1.49 2.53 2.48; H13 1.08 0.94 3.08; Rh14 -5.45 -2.79 1.83; C15 -7.02 -1.58 2.12; O16 -7.70 -1.27 3.03; C17 -4.39 -4.53 2.03; O18 -4.20 -5.22 2.97; Cl19 -3.29 -1.42 2.29; Rh(s) -1.44 -1.48 0.05; Rh(s) -1.49 1.32 0.16; Rh(s) 1.30 -1.54 0.18; Rh(s) 1.38 1.35 0.12; Rh(s) -6.83 -4.14 0.03; Rh(s) -6.91 -1.37 0.13; Rh(s) -4.06 -4.27 0.11; Rh(s) -4.13 -1.43 0.05"}}, "notes": ["Whatever has over nine atoms other than H is in a wider cell than the rest. Each energy is taken against its own cell's clean slab.", "In rev-vdW-DF2, r²SCAN+rVV10, optB88-vdW, RPBE the top lies below the reactants or the products, so the barrier is only the rise to the higher of those."], "run_times": ["a search for a fragment's poses with the learned potential PET-MAD (138 atoms): 2,310 s on 16 vCPUs (AMD EPYC).", "a search for a step's saddles with the learned potential PET-MAD (144 atoms): 4,456 s on 16 vCPUs (AMD EPYC).", "rev-vdW-DF2 search for a saddle and its ends in our DFT code, with the learned potential PET-MAD choosing the steps, 4 runs (144 atoms): 1,908 to 15,365 s each on 16 vCPUs (AMD EPYC, Intel Xeon).", "rev-vdW-DF2 relaxation of a slab in our DFT code (125 atoms): 209 s on 16 vCPUs (Intel Xeon).", "a run of our DFT code that needed more memory, 2 runs (125 to 144 atoms): 545 to 912 s each on 16 vCPUs (Intel Xeon).", "rev-vdW-DF2 single point on a slab in our DFT code, with a search for lower electronic states, 2 runs (125 to 144 atoms): 1,073 to 1,288 s each on 32 vCPUs (Intel Xeon).", "r²SCAN+rVV10 single point on a slab in our DFT code, with a search for lower electronic states, 2 runs (125 to 144 atoms): 467 to 561 s each on 16 vCPUs (AMD EPYC, Intel Xeon).", "optB88-vdW single point on a slab in our DFT code, with a search for lower electronic states, 2 runs (125 to 144 atoms): 151 to 215 s each on 16 vCPUs (AMD EPYC).", "RPBE single point on a slab in our DFT code, with a search for lower electronic states, 2 runs (125 to 144 atoms): 159 to 285 s each on 16 vCPUs (AMD EPYC, Intel Xeon).", "rev-vdW-DF2 single point on a slab in our DFT code, with a search for lower electronic states (125 atoms): 210 s on 16 vCPUs (Intel Xeon).", "searches for saddles and their ends with a learned potential, and not DFT (144 atoms): 16 s on one shared H100.", "rev-vdW-DF2 relaxation of a held top in our DFT code, with the learned potential PET-MAD choosing the steps (144 atoms): 219 s on 16 vCPUs (AMD EPYC).", "rev-vdW-DF2 force constants of an adsorbate by finite differences in our DFT code, 4 runs (144 atoms): 1,361 to 1,985 s each on 16 vCPUs (AMD EPYC, Intel Xeon)."]}